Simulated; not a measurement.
{"formula": "RhIrIn2", "space_group": "Pmmm", "property": "relaxed structure and formation energy", "method": {"name": "r²SCAN", "program": "our DFT code", "known_error": "On alloys and other crystals with few anions or none in our tests, it missed measured formation enthalpies by 0.05 eV per atom and volumes by 1.5% on average. Its competing phases and elements may have used any of our builds. Put on one zero, their energies agreed within 0.13 meV per atom in nine of ten, but about one magnetic run in fifty ended in another state."}, "notes": ["The values with spin–orbit coupling rest on a further run, with no atom moved. All the others leave it out. In our tests on six compounds, our DFT code and VASP differed by 0.01 eV per atom on average in the coupling's effect on the formation energy.", "The hull is built from a list of measured and predicted phases of these elements, in the same method. Most of those were relaxed by a learned potential and then loosely by DFT, which in a few left the potential's cell as it was.", "In our tests the cohesive energies of 22 transition metals missed by 0.4 eV per atom on average, and a compound carries its elements' errors in proportion.", "The states at the Fermi level are averaged over about 0.1 eV.", "The formation energy is relative to fcc Rh, fcc Ir and tetragonal In."], "caution": "Some of these results are doubtful; see the notes after them.", "structure": {"cell": {"a": 3.105, "b": 3.441, "c": 6.216}, "sites": [["Rh", "1a", 0, 0, 0], ["Ir", "1c", 0, 0, 0.5], ["In", "2t", 0.5, 0.5, 0.2484]], "relaxed_in": "r²SCAN", "before_relaxation": {"source": "a calculated one from the Alexandria database", "space_group": "Pmmm", "cell": {"a": 3.132, "b": 3.476, "c": 6.275}, "sites": [["Rh", "1a", 0, 0, 0], ["Ir", "1c", 0, 0, 0.5], ["In", "2t", 0.5, 0.5, 0.2484]]}}, "values": {"formation_energy_eV_per_atom": -0.333, "energy_above_hull_meV_per_atom": 47, "cohesive_energy_eV_per_atom": 4.67, "band_gap_eV": 0.0, "states_at_fermi_level_per_eV_per_atom": 0.29, "unenhanced_sommerfeld_coefficient_mJ_per_K2_per_mol_of_atoms": 0.69, "density_g_per_cm3": 13.12, "volume_Å3_per_atom": 16.6, "magnetic_order": "none", "formation_energy_with_spin_orbit_eV_per_atom": -0.321, "band_gap_with_spin_orbit_eV": 0.0, "states_at_fermi_level_with_spin_orbit_per_eV_per_atom": 0.3, "dimensions_of_bonding": 3, "is_polar": false, "nearest_neighbours_Å": {"Rh–In": 2.78, "Ir–In": 2.8}, "neighbours": {"Rh": "8 In at 2.78 Å, 2 Rh at 3.10 Å and 2 Ir at 3.11 Å", "Ir": "8 In at 2.80 Å, 2 Ir at 3.10 Å and 2 Rh at 3.11 Å", "In": "4 Rh at 2.78 Å, 4 Ir at 2.80 Å and 4 In (1 at 3.09, 2 at 3.10 and 1 at 3.13 Å)"}, "lowest_mixture_of_other_formulas": [{"formula": "Rh3Ir2In6", "space_group": "P-3m1", "share_of_atoms": 0.917, "formation_energy_eV_per_atom": -0.415, "structure_is_from": "our own calculations"}, {"formula": "Ir", "share_of_atoms": 0.083}], "energy_above_that_mixture_meV_per_atom": 47}, "notes_on_the_results": {"notes": ["DFT reaches this structure both by itself and after a learned potential has taken the relaxation's first steps. No distortion of lower symmetry was looked for, except any that an order of spins or orbitals brings, so the crystal may be unstable against one.", "Another structure of this formula, one built by analogy with a form of RhIrAl₂, in space group Fm-3m, lies 1 meV per atom above the crystal, which counts as a tie, and has nearly the same volume.", "No lower state came from starting with parallel or opposed spins. The first, coarse run had moments, which died in the relaxation.", "Its electrons could fill whole bands, but these overlap the next by at least 1.75 eV."]}, "run_times": {"relaxation_and_ground_state": ["The learned potential PET-MAD, first guess at the structure, which DFT may not use (4 atoms): 12 s on 4 vCPUs (AMD EPYC).", "Our DFT code, r²SCAN single point, 12 runs: from 6 s (4 atoms, 540 k-points, light settings) to 15 s (8 atoms, 224 k-points, spin-polarised, light settings) on 4 vCPUs, summing to 1.9 min.", "Our DFT code, r²SCAN relaxation, 3 runs (4 atoms): from 13 s (576 k-points, spin-polarised, 10 steps) to 38 s (576 k-points, spin-polarised, 11 steps) on 16 vCPUs, summing to 68 s.", "Our DFT code, r²SCAN relaxation (4 atoms, 216 k-points, 5 steps): 7 s on 4 vCPUs (AMD EPYC).", "Our DFT code, r²SCAN single point with band energies (4 atoms, 700 k-points, bands at 534 k-points): 14 s on 4 vCPUs (Intel Xeon).", "Our DFT code, r²SCAN single point with density of states (4 atoms, 2,744 k-points): 12 s on 16 vCPUs (AMD EPYC).", "Our DFT code, r²SCAN+SOC single point with density of states (4 atoms, 2,744 k-points): 25 s on 16 vCPUs (AMD EPYC).", "Together these used 38 vCPU-minutes."]}}